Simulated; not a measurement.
{"formula": "Ni4B3", "space_group": "C2/c", "property": "dilute substitutional solute", "of": {"solute": "Si"}, "method": {"name": "r²SCAN supercell, relaxed in a fixed cell and corrected for its strain", "program": "dft", "known_error": "In pure non-magnetic metals, plain r²SCAN missed 22 measured heats of solution by 0.13 eV on average and up to 0.5, 32 changes of volume by 0.6 Å³ and up to 3.8, with transition metals' the worst, and 18 bindings with a vacancy by 0.07 eV and up to 0.2, and all three heats at saturation were 0.3 to 0.7 eV too high; no compound was checked."}, "notes": ["One atom of Si took the place of one of B or Ni in a supercell of 84 atoms that repeats every 9.3 Å, and the atoms were relaxed in the fixed cell. Each of four unlike sites was calculated.", "An element's sites are numbered in the order in which the structure lists them."], "structure": {"cell": {"a": 6.302, "b": 4.856, "c": 7.796, "beta": 101.69}, "sites": [["Ni", "8f", 0.0455, 0.2478, 0.4959], ["Ni", "8f", 0.207, 0.4288, 0.7914], ["B", "4e", 0, 0.919, 0.25], ["B", "8f", 0.2353, 0.0759, 0.9399]], "relaxed_in": "r²SCAN", "starting_structure": "a measured one from the Crystallography Open Database"}, "values": {"replaces": "B", "site": ["B", "4e", 0, 0.919, 0.25], "heat_of_solution_from_its_element_eV": -0.15, "chemical_potential_of_the_replaced_atom_for_that_heat_from_its_element_eV": -0.23, "heat_of_solution_at_saturation_eV": 0.8, "change_of_volume_Å3_per_solute_atom": 5.7}, "ground_state": {"method": "r²SCAN", "program": "dft", "energy_above_hull_meV_per_atom": 0, "magnetic_order": "none"}, "notes_on_the_results": {"notes": ["Its heat of solution on B1 is −0.15 eV, counted from Si (space group Fd-3m), so dissolving it gives off heat. That is for the growth of the host that favours the solute most, with a chemical potential, counted from the element at 0 K, of −0.23 eV for B, in equilibrium with solid Ni₂B from the Materials Project. The heat would be 0.82 eV on B2, 0.90 eV on Ni2 and 1.05 eV on Ni1, in the growth that favours each. So those differences needn't be site preferences. The Si prefers the site of B1 to that of Ni2 by 1.21 eV where the host is grown poorest in B, and the site of B1 to that of Ni2 by 0.82 eV where it is poorest in Ni. At saturation the heat on B1 is 0.80 eV, with chemical potentials, counted from the elements at 0 K, of −0.72 eV for Si and −0.01 eV for B, in equilibrium with solid NiB from the Materials Project and solid Ni₈Si₂B₃ (structure by analogy). That heat depends on how stable solid Ni₈Si₂B₃ really is, for which only a predicted structure was used. The higher the heat at saturation, the less dissolves.", "With the Si on B1, relaxing moves the nearest atoms: 2 B by 0.16 Å outwards; 6 Ni by up to 0.16 Å outwards. The Si ends 0.26 Å off the site, and as nearest neighbours has 2 B at 2.04 Å and 8 Ni at 2.16 to 2.37 Å. By the cell's stress and the host's bulk modulus, each atom of Si would swell the crystal by 5.7 Å³, or 68% of a mean atom's volume. For the fixed cell's strain, 0.03 eV has been taken off its energy there. For a large misfit, larger cells changed the heats by up to 0.2 eV in our three tests, and may change them by more. This state has no moments, and no run started with one on the solute.", "On B2 the Si would change the volume by +8.0 Å³, and has 2 B at 2.04 to 2.12 Å and 7 Ni at 2.14 to 2.25 Å. On Ni2 it would change the volume by +1.1 Å³, and has 5 B at 2.08 to 2.29 Å and 3 Ni at 2.36 Å. On Ni1 it would change the volume by +2.0 Å³, and has 6 B at 2.16 to 2.62 Å and 7 Ni at 2.38 to 2.50 Å.", "No site between the atoms was calculated. Each cell was relaxed again after the Si had been pushed 0.3 Å off its place, so that no symmetry could hold it. That gained no more than 0.02 eV. A lower form may still have been missed. Zero-point motion and the entropy of vibrations are left out."]}, "run_times": {"this_property": ["Choice of a supercell: 1 s on 16 vCPUs (AMD EPYC).", "r²SCAN single point (14 atoms, 1,296 k-points): 20 s on 16 vCPUs (AMD EPYC).", "r²SCAN single point, 10 runs: from 20 s (14 atoms, 1,296 k-points) to 10 min (84 atoms, 216 k-points) on 16 vCPUs (AMD EPYC), summing to 43 min.", "r²SCAN relaxation in a fixed cell, 12 runs (84 atoms, 3×3×3 k-mesh): from 73 s (5 steps) to 2.9 min (6 steps) on 16 vCPUs (AMD EPYC), summing to 21 min.", "Together these used 17 vCPU-hours.", "Its runs, timed or not, include those on the perfect crystal, but not any shared ones behind its elements' energies and its competing phases."]}}